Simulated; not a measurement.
{"formula": "LaMg2Sn2", "space_group": "I4/mmm", "property": "plasma frequency and Fermi velocity", "method": {"name": "r²SCAN", "program": "The DFT code and BoltzTraP2 26.3.1", "known_error": "In our tests on 28 metals, its plasma frequencies missed the measured ones by 13% in the median and were mostly too high, most of all in the magnets Fe and FeSn, at 1.7 and 2.6 times the measured."}, "notes": ["BoltzTraP2 interpolated the bands from 957 irreducible k-points. The sums over the Fermi surface are at 300 K, without spin–orbit coupling. The plasma frequency is Drude's, unscreened. All electrons are taken to have one mean free path λ, which isn't calculated. Correlations that make electrons heavier are left out."], "caution": "The crystal's structure or ground state is in some doubt; see the notes after the results.", "structure": {"cell": {"a": 4.579, "c": 12.764}, "sites": [["La", "2a", 0, 0, 0], ["Mg", "4d", 0, 0.5, 0.25], ["Sn", "4e", 0, 0, 0.3879]], "relaxed_in": "r²SCAN", "starting_structure": "a calculated one from the Alexandria database"}, "values": {"plasma_frequency_eV": 4.34, "rms_fermi_velocity_1e5_m_per_s": 6.48, "resistivity_times_mean_free_path_1e-16_ohm_m2": 17.7, "lowest_plasma_frequency_eV": 3.43, "highest_plasma_frequency_eV": 5.74, "resistivity_times_mean_free_path_along_best_axis_1e-16_ohm_m2": 10.9, "resistivity_times_mean_free_path_along_worst_axis_1e-16_ohm_m2": 25.8}, "ground_state": {"method": "r²SCAN", "program": "dft", "energy_above_hull_meV_per_atom": 35, "magnetic_order": "none"}, "notes_on_the_results": {"notes": ["The plasma frequency is 3.43 eV in the ab plane and 5.74 along c, with a root mean square of 4.34. On their own k-mesh, these sums have 0.46 states per eV and atom at the Fermi level.", "The resistivity times λ is 25.8 × 10⁻¹⁶ Ω m² in the ab plane and 10.9 along c, with a harmonic mean of 17.7.", "The remaining notes are on the crystal's structure and ground state.", "Learned potentials relaxed some other structures of this formula and put them higher, and DFT didn't calculate them, so one may still be lower."]}, "run_times": {"this_property": ["r²SCAN single point with band energies, 2 runs (5 atoms, 400 k-points): 11 s (bands at 65 k-points) and 14 s (bands at 153 k-points) on 4 vCPUs (AMD EPYC).", "r²SCAN single point with band energies, 5 runs (5 atoms, 400 k-points): from 7 s (bands at 320 k-points) to 9 s (bands at 957 k-points) on 16 vCPUs (AMD EPYC), summing to 41 s.", "BoltzTraP2, band interpolation and Boltzmann transport, 4 runs (5 atoms, 5 bands): from 5 s (153 irreducible k-points) to 14 s (957 irreducible k-points) on 4 vCPUs (AMD EPYC), summing to 31 s.", "Together these used 15 vCPU-minutes."]}}